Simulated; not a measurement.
{"material": "amorphous Ga₀.₇Al₀.₃O₁.₅ on GaN", "family": "amorphous insulators on GaN and silicon carbide", "design": {"channel": "GaN", "host": "Ga", "guest": "Al", "share": 0.3, "nitrogen": 0}, "what": "one periodic stack of amorphous Ga₀.₇Al₀.₃O₁.₅ and GaN(0001), with two interfaces", "formula": "Al15Ga155H18N120O84", "method": "Quenched from the melt with the learned potential PET-MAD, and partly relaxed in r²SCAN with the channel's inner planes held. The barriers use this stack's line-up, HSE06 edges for the channel, and dielectric-dependent PBE0 edges for the vibrating glass. The channel is two mirrored halves, whose backs are capped with hydrogen and face each other across a gap.", "check_against_measurements": {"summary": "Barriers for holes were compared with 18 photoemission values from three groups, mostly of simple oxides on GaN. A change of insulator within one group's values was 0.63 eV off, against 1.03 eV for predicting no change, but among the metal oxides alone it was hardly better than predicting no change. Barriers for electrons failed the same check (1.6 eV off, no better than no change), and oxynitrides, the interface's own dipole and the other properties are unchecked.", "properties": {"barrier for holes": {"bar": "missed, with an error in a change of 0.63 eV, where 0.5 was allowed and predicting no change gives 1.03", "least_change_taken_as_resolved": "0.65 eV"}}, "failed": {"barrier for electrons": "an error in a change of 1.63 eV, against a bar of 0.50 and 1.60 for predicting no change"}}, "known_limit": "Against 12 measured cases on GaN and SiC, ten of this method's conduction edges were within about 0.8 eV, as often high as low. MgO's was about 3 eV too low, and that of an oxide of Al and Ti 1.5 eV too high. So a change in the barrier for electrons between insulators was no better than predicting none.", "caveats": ["By our own rule, a cell is partly crystallised if its cations' strongest Bragg peak is over half a perfect crystal's. Glassy ones have 0.15 to 0.4 of it, and some lie between.", "The hybrid's gaps of these glasses can miss those of real films by about 2 eV either way. Silica's is 9.9 eV against a measured 8.9 (Afanas'ev and Stesmans, 2000), and MgO's barriers on GaN are 2.3 eV for holes and 0.1 for electrons, against a measured 1.2 and 2.8 (Supardan and colleagues, 2019)."], "against_photoemission": "This very pair wasn't compared. In the check's Ga₂O₃ on GaN, the insulator's conduction edge over the channel's valence edge is 0.38 eV below one group's measured value, and the barrier for holes is within 0.1 eV of one group's measured value. This design may miss by another amount.", "quench_ps": 14.1, "partly_crystallised": false, "strongest_bragg_peak_of_the_cations": 0.206, "barriers_ev": {"electrons": 0.722, "holes": 1.503}, "r2scan_gap_at_one_k_point_ev": 2.417, "largest_force_left_ev_angstrom": 0.113, "structure_from_learned_potential": {"lattice_angstrom": [[9.567, 5.524, 0.0], [-9.567, 5.524, 0.0], [0.0, 0.0, 46.039]], "sites_fractional": [["Ga", 0.0051, 0.4947, 0.6088], ["Ga", 0.1766, 0.8314, 0.6083], ["Ga", 0.0116, 0.0031, 0.6092], ["Ga", 0.1866, 0.3324, 0.6089], ["Ga", 0.3432, 0.6652, 0.6089], ["Ga", 0.3366, 0.1676, 0.6101], ["Ga", 0.5041, 0.4979, 0.6121], ["Ga", 0.6697, 0.8284, 0.6067], ["Ga", 0.5066, 0.0006, 0.6059], ["Ga", 0.6706, 0.3341, 0.6126], ["Ga", 0.8409, 0.6724, 0.6119], ["Ga", 0.8408, 0.1651, 0.608], ["N", 0.1701, 0.6619, 0.5953], ["N", 0.338, 0.999, 0.5945], ["N", 0.1722, 0.1616, 0.5931], ["N", 0.345, 0.502, 0.5946], ["N", 0.5053, 0.8329, 0.5938], ["N", 0.506, 0.3335, 0.5968], ["N", 0.6718, 0.6625, 0.5957], ["N", 0.8399, 0.9976, 0.5956], ["N", 0.6755, 0.1717, 0.5958], ["N", 0.8384, 0.5011, 0.598], ["N", 0.0085, 0.8332, 0.5964], ["N", 0.0111, 0.3303, 0.5965], ["Ga", 0.1672, 0.6661, 0.553], ["Ga", 0.3331, 0.0003, 0.5526], ["Ga", 0.1674, 0.1658, 0.5522], ["Ga", 0.3354, 0.5003, 0.553], ["Ga", 0.5, 0.8326, 0.5521], ["Ga", 0.5006, 0.3336, 0.5541], ["Ga", 0.6667, 0.6646, 0.5534], ["Ga", 0.8346, 0.9997, 0.5529], ["Ga", 0.668, 0.1686, 0.553], ["Ga", 0.8333, 0.5003, 0.5543], ["Ga", 0.0008, 0.8331, 0.5536], ["Ga", 0.0023, 0.3331, 0.5533], ["N", 0.0, 0.5, 0.5391], ["N", 0.1667, 0.8333, 0.5391], ["N", 0.0, 0.0, 0.5391], ["N", 0.1667, 0.3333, 0.5391], ["N", 0.3333, 0.6667, 0.5391], ["N", 0.3333, 0.1667, 0.5391], ["N", 0.5, 0.5, 0.5391], ["N", 0.6667, 0.8333, 0.5391], ["N", 0.5, 0.0, 0.5391], ["N", 0.6667, 0.3333, 0.5391], ["N", 0.8333, 0.6667, 0.5391], ["N", 0.8333, 0.1667, 0.5391], ["Ga", 0.0, 0.5, 0.4966], ["Ga", 0.1667, 0.8333, 0.4966], ["Ga", 0.0, 0.0, 0.4966], ["Ga", 0.1667, 0.3333, 0.4966], ["Ga", 0.3333, 0.6667, 0.4966], ["Ga", 0.3333, 0.1667, 0.4966], ["Ga", 0.5, 0.5, 0.4966], ["Ga", 0.6667, 0.8333, 0.4966], ["Ga", 0.5, 0.0, 0.4966], ["Ga", 0.6667, 0.3333, 0.4966], ["Ga", 0.8333, 0.6667, 0.4966], ["Ga", 0.8333, 0.1667, 0.4966], ["N", 0.1667, 0.6667, 0.4827], ["N", 0.3333, 1.0, 0.4827], ["N", 0.1667, 0.1667, 0.4827], ["N", 0.3333, 0.5, 0.4827], ["N", 0.5, 0.8333, 0.4827], ["N", 0.5, 0.3333, 0.4827], ["N", 0.6667, 0.6667, 0.4827], ["N", 0.8333, 1.0, 0.4827], ["N", 0.6667, 0.1667, 0.4827], ["N", 0.8333, 0.5, 0.4827], ["N", 0.0, 0.8333, 0.4827], ["N", 1.0, 0.3333, 0.4827], ["Ga", 0.1667, 0.6667, 0.4402], ["Ga", 0.3333, 1.0, 0.4402], ["Ga", 0.1667, 0.1667, 0.4402], ["Ga", 0.3333, 0.5, 0.4402], ["Ga", 0.5, 0.8333, 0.4402], ["Ga", 0.5, 0.3333, 0.4402], ["Ga", 0.6667, 0.6667, 0.4402], ["Ga", 0.8333, 1.0, 0.4402], ["Ga", 0.6667, 0.1667, 0.4402], ["Ga", 0.8333, 0.5, 0.4402], ["Ga", 0.0, 0.8333, 0.4402], ["Ga", 1.0, 0.3333, 0.4402], ["N", 0.0, 0.5, 0.4263], ["N", 0.1667, 0.8333, 0.4263], ["N", 0.0, 0.0, 0.4263], ["N", 0.1667, 0.3333, 0.4263], ["N", 0.3333, 0.6667, 0.4263], ["N", 0.3333, 0.1667, 0.4263], ["N", 0.5, 0.5, 0.4263], ["N", 0.6667, 0.8333, 0.4263], ["N", 0.5, 0.0, 0.4263], ["N", 0.6667, 0.3333, 0.4263], ["N", 0.8333, 0.6667, 0.4263], ["N", 0.8333, 0.1667, 0.4263], ["Ga", 0.0, 0.5, 0.3838], ["Ga", 0.1667, 0.8333, 0.3838], ["Ga", 0.0, 0.0, 0.3838], ["Ga", 0.1667, 0.3333, 0.3838], ["Ga", 0.3333, 0.6667, 0.3838], ["Ga", 0.3333, 0.1667, 0.3838], ["Ga", 0.5, 0.5, 0.3838], ["Ga", 0.6667, 0.8333, 0.3838], ["Ga", 0.5, 0.0, 0.3838], ["Ga", 0.6667, 0.3333, 0.3838], ["Ga", 0.8333, 0.6667, 0.3838], ["Ga", 0.8333, 0.1667, 0.3838], ["N", 0.1667, 0.6667, 0.3699], ["N", 0.3333, 1.0, 0.3699], ["N", 0.1667, 0.1667, 0.3699], ["N", 0.3333, 0.5, 0.3699], ["N", 0.5, 0.8333, 0.3699], ["N", 0.5, 0.3333, 0.3699], ["N", 0.6667, 0.6667, 0.3699], ["N", 0.8333, 1.0, 0.3699], ["N", 0.6667, 0.1667, 0.3699], ["N", 0.8333, 0.5, 0.3699], ["N", 0.0, 0.8333, 0.3699], ["N", 1.0, 0.3333, 0.3699], ["H", 0.3333, 1.0, 0.3477], ["H", 0.1667, 0.1667, 0.3477], ["H", 0.3333, 0.5, 0.3477], ["H", 0.5, 0.8333, 0.3477], ["H", 0.6667, 0.6667, 0.3477], ["H", 0.6667, 0.1667, 0.3477], ["H", 0.8333, 0.5, 0.3477], ["H", 0.0, 0.8333, 0.3477], ["H", 1.0, 0.3333, 0.3477], ["Ga", 0.9971, 0.4987, 0.0005], ["Ga", 0.1613, 0.8326, 0.999], ["Ga", 0.9926, 0.9957, 0.0032], ["Ga", 0.1579, 0.3296, 0.0042], ["Ga", 0.3191, 0.6593, 0.9989], ["Ga", 0.329, 0.1693, 0.0014], ["Ga", 0.493, 0.5077, 0.9959], ["Ga", 0.6556, 0.8371, 0.9985], ["Ga", 0.4907, 0.005, 0.0003], ["Ga", 0.6666, 0.3368, 0.9996], ["Ga", 0.8251, 0.6621, 0.0003], ["Ga", 0.8243, 0.1666, 0.9987], ["N", 0.1609, 0.6675, 0.0137], ["N", 0.3228, 0.9995, 0.0143], ["N", 0.1605, 0.1632, 0.0157], ["N", 0.3277, 0.4993, 0.014], ["N", 0.4855, 0.8318, 0.0133], ["N", 0.4988, 0.3411, 0.0119], ["N", 0.6606, 0.6704, 0.0125], ["N", 0.8252, 0.0001, 0.0131], ["N", 0.6602, 0.1681, 0.0144], ["N", 0.8319, 0.501, 0.0146], ["N", 0.9936, 0.8279, 0.0141], ["N", 0.9898, 0.3289, 0.0151], ["Ga", 0.1665, 0.667, 0.0562], ["Ga", 0.3319, 0.9994, 0.0565], ["Ga", 0.1665, 0.1661, 0.0575], ["Ga", 0.3342, 0.501, 0.0563], ["Ga", 0.4977, 0.8329, 0.0557], ["Ga", 0.5007, 0.3357, 0.0554], ["Ga", 0.6655, 0.6672, 0.0554], ["Ga", 0.8313, 0.0002, 0.0561], ["Ga", 0.6662, 0.1671, 0.0563], ["Ga", 0.8335, 0.5002, 0.0565], ["Ga", 0.9996, 0.8317, 0.0565], ["Ga", 0.9977, 0.3324, 0.0569], ["N", 0.0, 0.5, 0.0703], ["N", 0.1667, 0.8333, 0.0703], ["N", 0.0, 0.0, 0.0703], ["N", 0.1667, 0.3333, 0.0703], ["N", 0.3333, 0.6667, 0.0703], ["N", 0.3333, 0.1667, 0.0703], ["N", 0.5, 0.5, 0.0703], ["N", 0.6667, 0.8333, 0.0703], ["N", 0.5, 0.0, 0.0703], ["N", 0.6667, 0.3333, 0.0703], ["N", 0.8333, 0.6667, 0.0703], ["N", 0.8333, 0.1667, 0.0703], ["Ga", 0.0, 0.5, 0.1128], ["Ga", 0.1667, 0.8333, 0.1128], ["Ga", 0.0, 0.0, 0.1128], ["Ga", 0.1667, 0.3333, 0.1128], ["Ga", 0.3333, 0.6667, 0.1128], ["Ga", 0.3333, 0.1667, 0.1128], ["Ga", 0.5, 0.5, 0.1128], ["Ga", 0.6667, 0.8333, 0.1128], ["Ga", 0.5, 0.0, 0.1128], ["Ga", 0.6667, 0.3333, 0.1128], ["Ga", 0.8333, 0.6667, 0.1128], ["Ga", 0.8333, 0.1667, 0.1128], ["N", 0.1667, 0.6667, 0.1267], ["N", 0.3333, 1.0, 0.1267], ["N", 0.1667, 0.1667, 0.1267], ["N", 0.3333, 0.5, 0.1267], ["N", 0.5, 0.8333, 0.1267], ["N", 0.5, 0.3333, 0.1267], ["N", 0.6667, 0.6667, 0.1267], ["N", 0.8333, 1.0, 0.1267], ["N", 0.6667, 0.1667, 0.1267], ["N", 0.8333, 0.5, 0.1267], ["N", 0.0, 0.8333, 0.1267], ["N", 1.0, 0.3333, 0.1267], ["Ga", 0.1667, 0.6667, 0.1692], ["Ga", 0.3333, 1.0, 0.1692], ["Ga", 0.1667, 0.1667, 0.1692], ["Ga", 0.3333, 0.5, 0.1692], ["Ga", 0.5, 0.8333, 0.1692], ["Ga", 0.5, 0.3333, 0.1692], ["Ga", 0.6667, 0.6667, 0.1692], ["Ga", 0.8333, 1.0, 0.1692], ["Ga", 0.6667, 0.1667, 0.1692], ["Ga", 0.8333, 0.5, 0.1692], ["Ga", 0.0, 0.8333, 0.1692], ["Ga", 1.0, 0.3333, 0.1692], ["N", 0.0, 0.5, 0.1831], ["N", 0.1667, 0.8333, 0.1831], ["N", 0.0, 0.0, 0.1831], ["N", 0.1667, 0.3333, 0.1831], ["N", 0.3333, 0.6667, 0.1831], ["N", 0.3333, 0.1667, 0.1831], ["N", 0.5, 0.5, 0.1831], ["N", 0.6667, 0.8333, 0.1831], ["N", 0.5, 0.0, 0.1831], ["N", 0.6667, 0.3333, 0.1831], ["N", 0.8333, 0.6667, 0.1831], ["N", 0.8333, 0.1667, 0.1831], ["Ga", 0.0, 0.5, 0.2257], ["Ga", 0.1667, 0.8333, 0.2257], ["Ga", 0.0, 0.0, 0.2257], ["Ga", 0.1667, 0.3333, 0.2257], ["Ga", 0.3333, 0.6667, 0.2257], ["Ga", 0.3333, 0.1667, 0.2257], ["Ga", 0.5, 0.5, 0.2257], ["Ga", 0.6667, 0.8333, 0.2257], ["Ga", 0.5, 0.0, 0.2257], ["Ga", 0.6667, 0.3333, 0.2257], ["Ga", 0.8333, 0.6667, 0.2257], ["Ga", 0.8333, 0.1667, 0.2257], ["N", 0.1667, 0.6667, 0.2396], ["N", 0.3333, 1.0, 0.2396], ["N", 0.1667, 0.1667, 0.2396], ["N", 0.3333, 0.5, 0.2396], ["N", 0.5, 0.8333, 0.2396], ["N", 0.5, 0.3333, 0.2396], ["N", 0.6667, 0.6667, 0.2396], ["N", 0.8333, 1.0, 0.2396], ["N", 0.6667, 0.1667, 0.2396], ["N", 0.8333, 0.5, 0.2396], ["N", 0.0, 0.8333, 0.2396], ["N", 1.0, 0.3333, 0.2396], ["H", 0.3333, 1.0, 0.2617], ["H", 0.1667, 0.1667, 0.2617], ["H", 0.3333, 0.5, 0.2617], ["H", 0.5, 0.8333, 0.2617], ["H", 0.6667, 0.6667, 0.2617], ["H", 0.6667, 0.1667, 0.2617], ["H", 0.8333, 0.5, 0.2617], ["H", 0.0, 0.8333, 0.2617], ["H", 1.0, 0.3333, 0.2617], ["Ga", 0.5079, 0.2267, 0.8178], ["Ga", 0.0722, 0.22, 0.7253], ["Al", 0.1727, 0.2599, 0.884], ["O", 0.0053, 0.2232, 0.8689], ["O", 0.5312, 0.0755, 0.8111], ["O", 0.4336, 0.7998, 0.7375], ["O", 0.8334, 0.1541, 0.6493], ["O", 0.5095, 0.8446, 0.8542], ["O", 0.7066, 0.829, 0.7515], ["O", 0.2935, 0.6281, 0.9573], ["O", 0.612, 0.8615, 0.9607], ["O", 0.8019, 0.3717, 0.7558], ["O", 0.5637, 0.8597, 0.8014], ["Al", 0.5993, 0.5557, 0.8012], ["Al", 0.5117, 0.9733, 0.723], ["Al", 0.7163, 0.5052, 0.9334], ["Ga", 0.2797, 0.8636, 0.9263], ["O", 0.3229, 0.5391, 0.7346], ["O", 0.1029, 0.8609, 0.6971], ["O", 0.1676, 0.0938, 0.8644], ["Ga", 0.9793, 0.8222, 0.9452], ["O", 0.3302, 0.6443, 0.6477], ["Ga", 0.0349, 0.689, 0.7131], ["Ga", 0.649, 0.0451, 0.7876], ["Ga", 0.8285, 0.7989, 0.7749], ["O", 0.6006, 0.1696, 0.9151], ["O", 0.685, 0.6113, 0.9088], ["O", 0.3248, 0.2236, 0.6925], ["Ga", 0.4078, 0.8578, 0.822], ["O", 0.9828, 0.6229, 0.8], ["O", 0.2244, 0.2353, 0.7486], ["O", 0.5287, 0.3679, 0.9234], ["O", 0.0759, 0.1422, 0.8036], ["O", 0.8521, 0.5819, 0.7035], ["Al", 0.799, 0.7356, 0.8838], ["Ga", 0.7716, 0.939, 0.7188], ["Ga", 0.9785, 0.8905, 0.6756], ["O", 0.5479, 0.5078, 0.6521], ["O", 0.7093, 0.8098, 0.8658], ["O", 0.1465, 0.8235, 0.9575], ["O", 0.4452, 0.8619, 0.9219], ["Ga", 0.4756, 0.5025, 0.9172], ["O", 0.0158, 0.4779, 0.9615], ["O", 0.4962, 0.5668, 0.9576], ["O", 0.7719, 0.2346, 0.8627], ["O", 0.3935, 0.9999, 0.7008], ["Ga", 0.1824, 0.0921, 0.7764], ["O", 0.8494, 0.4882, 0.9141], ["O", 0.8493, 0.722, 0.6509], ["O", 0.1564, 0.6316, 0.6978], ["O", 0.1214, 0.6953, 0.7485], ["Al", 0.9442, 0.331, 0.8547], ["Ga", 0.8165, 0.4889, 0.7829], ["O", 0.6323, 0.0857, 0.7485], ["O", 0.6398, 0.4179, 0.8041], ["O", 0.0376, 0.329, 0.7534], ["O", 0.2627, 0.307, 0.6419], ["O", 0.1444, 0.7805, 0.8958], ["O", 0.8303, 0.661, 0.9595], ["O", 0.0236, 0.4874, 0.65], ["O", 0.2549, 0.0035, 0.7535], ["O", 0.8485, 0.3083, 0.7015], ["Ga", 0.0855, 0.5782, 0.8244], ["O", 0.2443, 0.8489, 0.8105], ["O", 0.1023, 0.2997, 0.6872], ["O", 0.8888, 0.6781, 0.8628], ["O", 0.5984, 0.3724, 0.7068], ["O", 0.328, 0.1864, 0.8061], ["Ga", 0.9732, 0.6119, 0.886], ["Ga", 0.6187, 0.027, 0.939], ["Ga", 0.6876, 0.5435, 0.7259], ["Ga", 0.4873, 0.3257, 0.6707], ["O", 0.2644, 0.3454, 0.851], ["O", 0.3184, 0.1845, 0.9614], ["Ga", 0.3148, 0.4148, 0.762], ["Ga", 0.6699, 0.988, 0.6612], ["Ga", 0.7589, 0.3954, 0.6891], ["O", 0.0176, 0.894, 0.7766], ["O", 0.8799, 0.1155, 0.7279], ["O", 0.0287, 0.5141, 0.863], ["Al", 0.2059, 0.1861, 0.8311], ["O", 0.7076, 0.3749, 0.9605], ["O", 0.7791, 0.6166, 0.7608], ["O", 0.9765, 0.3248, 0.9176], ["O", 0.4998, 0.2446, 0.8569], ["O", 0.658, 0.826, 0.647], ["O", 0.814, 0.8439, 0.693], ["Ga", 0.9599, 0.315, 0.6718], ["O", 0.5013, 0.5875, 0.8282], ["O", 0.2278, 0.4077, 0.7953], ["Al", 0.3688, 0.9842, 0.6625], ["Ga", 0.5204, 0.681, 0.7402], ["O", 0.0562, 0.0344, 0.6489], ["Al", 0.836, 0.2362, 0.7472], ["Al", 0.1879, 0.6474, 0.6605], ["O", 0.0712, 0.1336, 0.9125], ["Ga", 0.1496, 0.1568, 0.948], ["O", 0.2714, 0.4007, 0.9112], ["Al", 0.5858, 0.8403, 0.8875], ["Ga", 0.1288, 0.8078, 0.7797], ["Ga", 0.9034, 0.1416, 0.9033], ["Al", 0.1733, 0.1955, 0.6716], ["O", 0.5912, 0.6229, 0.7086], ["O", 0.2736, 0.6443, 0.8274], ["O", 0.7286, 0.7356, 0.8081], ["O", 0.0037, 0.3782, 0.8185], ["O", 0.0086, 0.987, 0.9632], ["Ga", 0.2513, 0.6541, 0.7323], ["O", 0.6288, 0.9521, 0.6992], ["O", 0.6648, 0.3393, 0.6535], ["Ga", 0.8525, 0.3529, 0.9413], ["O", 0.7885, 0.1673, 0.9588], ["Ga", 0.6225, 0.2255, 0.8777], ["Ga", 0.453, 0.1798, 0.9352], ["Ga", 0.2425, 0.0488, 0.7152], ["Al", 0.6149, 0.7795, 0.8312], ["Ga", 0.1503, 0.4406, 0.94], ["O", 0.8368, 0.1595, 0.7847], ["O", 0.481, 0.049, 0.9618], ["O", 0.7205, 0.9982, 0.9069], ["Ga", 0.134, 0.9502, 0.8891], ["O", 0.4916, 0.6767, 0.9067], ["O", 0.2939, 0.034, 0.914], ["Ga", 0.6743, 0.6877, 0.6694], ["O", 0.385, 0.1394, 0.6473], ["O", 0.0816, 0.0701, 0.7043], ["O", 0.5077, 0.5358, 0.7676], ["O", 0.2191, 0.8226, 0.6486], ["O", 0.517, 0.9899, 0.6464], ["Ga", 0.3118, 0.5019, 0.8289], ["Al", 0.468, 0.7183, 0.9426], ["O", 0.1415, 0.3036, 0.9647], ["O", 0.9529, 0.8555, 0.9071], ["Al", 0.027, 0.2739, 0.7914]]}, "structure_after_r2scan": {"lattice_angstrom": [[9.567, 5.524, 0.0], [-9.567, 5.524, 0.0], [0.0, 0.0, 46.039]], "sites_fractional": [["Ga", 0.0046, 0.4942, 0.609], ["Ga", 0.1765, 0.8311, 0.6085], ["Ga", 0.0114, 0.0029, 0.6095], ["Ga", 0.1858, 0.3311, 0.6092], ["Ga", 0.3425, 0.6643, 0.6091], ["Ga", 0.3364, 0.1668, 0.6103], ["Ga", 0.504, 0.4974, 0.6123], ["Ga", 0.6691, 0.8282, 0.6072], ["Ga", 0.5063, 0.0001, 0.6063], ["Ga", 0.6702, 0.3337, 0.6127], ["Ga", 0.8405, 0.6725, 0.6119], ["Ga", 0.8403, 0.1647, 0.6084], ["N", 0.1698, 0.6615, 0.5953], ["N", 0.3382, 0.9985, 0.5946], ["N", 0.172, 0.1609, 0.5932], ["N", 0.3443, 0.5009, 0.5948], ["N", 0.5048, 0.8324, 0.5941], ["N", 0.5057, 0.3331, 0.5968], ["N", 0.6712, 0.6626, 0.5959], ["N", 0.8396, 0.9974, 0.5959], ["N", 0.6752, 0.1711, 0.5959], ["N", 0.8382, 0.501, 0.5981], ["N", 0.0086, 0.8334, 0.5965], ["N", 0.0106, 0.3297, 0.5966], ["Ga", 0.1673, 0.6662, 0.553], ["Ga", 0.3332, 0.0003, 0.5527], ["Ga", 0.1675, 0.1658, 0.5523], ["Ga", 0.3355, 0.5002, 0.5531], ["Ga", 0.4999, 0.8326, 0.5523], ["Ga", 0.5006, 0.3337, 0.5542], ["Ga", 0.6666, 0.6646, 0.5535], ["Ga", 0.8346, 0.9996, 0.5531], ["Ga", 0.6679, 0.1686, 0.5532], ["Ga", 0.8332, 0.5003, 0.5543], ["Ga", 0.0009, 0.8332, 0.5537], ["Ga", 0.0023, 0.3331, 0.5534], ["N", 0.0, 0.5, 0.5391], ["N", 0.1667, 0.8333, 0.5391], ["N", 0.0, 0.0, 0.5391], ["N", 0.1667, 0.3333, 0.5391], ["N", 0.3333, 0.6667, 0.5391], ["N", 0.3333, 0.1667, 0.5391], ["N", 0.5, 0.5, 0.5391], ["N", 0.6667, 0.8333, 0.5391], ["N", 0.5, 0.0, 0.5391], ["N", 0.6667, 0.3333, 0.5391], ["N", 0.8333, 0.6667, 0.5391], ["N", 0.8333, 0.1667, 0.5391], ["Ga", 0.0, 0.5, 0.4966], ["Ga", 0.1667, 0.8333, 0.4966], ["Ga", 0.0, 0.0, 0.4966], ["Ga", 0.1667, 0.3333, 0.4966], ["Ga", 0.3333, 0.6667, 0.4966], ["Ga", 0.3333, 0.1667, 0.4966], ["Ga", 0.5, 0.5, 0.4966], ["Ga", 0.6667, 0.8333, 0.4966], ["Ga", 0.5, 0.0, 0.4966], ["Ga", 0.6667, 0.3333, 0.4966], ["Ga", 0.8333, 0.6667, 0.4966], ["Ga", 0.8333, 0.1667, 0.4966], ["N", 0.1667, 0.6667, 0.4827], ["N", 0.3333, 1.0, 0.4827], ["N", 0.1667, 0.1667, 0.4827], ["N", 0.3333, 0.5, 0.4827], ["N", 0.5, 0.8333, 0.4827], ["N", 0.5, 0.3333, 0.4827], ["N", 0.6667, 0.6667, 0.4827], ["N", 0.8333, 1.0, 0.4827], ["N", 0.6667, 0.1667, 0.4827], ["N", 0.8333, 0.5, 0.4827], ["N", 0.0, 0.8333, 0.4827], ["N", 1.0, 0.3333, 0.4827], ["Ga", 0.1667, 0.6667, 0.4402], ["Ga", 0.3333, 1.0, 0.4402], ["Ga", 0.1667, 0.1667, 0.4402], ["Ga", 0.3333, 0.5, 0.4402], ["Ga", 0.5, 0.8333, 0.4402], ["Ga", 0.5, 0.3333, 0.4402], ["Ga", 0.6667, 0.6667, 0.4402], ["Ga", 0.8333, 1.0, 0.4402], ["Ga", 0.6667, 0.1667, 0.4402], ["Ga", 0.8333, 0.5, 0.4402], ["Ga", 0.0, 0.8333, 0.4402], ["Ga", 1.0, 0.3333, 0.4402], ["N", 0.0, 0.5, 0.4263], ["N", 0.1667, 0.8333, 0.4263], ["N", 0.0, 0.0, 0.4263], ["N", 0.1667, 0.3333, 0.4263], ["N", 0.3333, 0.6667, 0.4263], ["N", 0.3333, 0.1667, 0.4263], ["N", 0.5, 0.5, 0.4263], ["N", 0.6667, 0.8333, 0.4263], ["N", 0.5, 0.0, 0.4263], ["N", 0.6667, 0.3333, 0.4263], ["N", 0.8333, 0.6667, 0.4263], ["N", 0.8333, 0.1667, 0.4263], ["Ga", 0.0, 0.5, 0.3838], ["Ga", 0.1667, 0.8333, 0.3838], ["Ga", 0.0, 0.0, 0.3838], ["Ga", 0.1667, 0.3333, 0.3838], ["Ga", 0.3333, 0.6667, 0.3838], ["Ga", 0.3333, 0.1667, 0.3838], ["Ga", 0.5, 0.5, 0.3838], ["Ga", 0.6667, 0.8333, 0.3838], ["Ga", 0.5, 0.0, 0.3838], ["Ga", 0.6667, 0.3333, 0.3838], ["Ga", 0.8333, 0.6667, 0.3838], ["Ga", 0.8333, 0.1667, 0.3838], ["N", 0.1667, 0.6667, 0.3699], ["N", 0.3333, 1.0, 0.3699], ["N", 0.1667, 0.1667, 0.3699], ["N", 0.3333, 0.5, 0.3699], ["N", 0.5, 0.8333, 0.3699], ["N", 0.5, 0.3333, 0.3699], ["N", 0.6667, 0.6667, 0.3699], ["N", 0.8333, 1.0, 0.3699], ["N", 0.6667, 0.1667, 0.3699], ["N", 0.8333, 0.5, 0.3699], ["N", 0.0, 0.8333, 0.3699], ["N", 1.0, 0.3333, 0.3699], ["H", 0.3333, 1.0, 0.3477], ["H", 0.1667, 0.1667, 0.3477], ["H", 0.3333, 0.5, 0.3477], ["H", 0.5, 0.8333, 0.3477], ["H", 0.6667, 0.6667, 0.3477], ["H", 0.6667, 0.1667, 0.3477], ["H", 0.8333, 0.5, 0.3477], ["H", 0.0, 0.8333, 0.3477], ["H", 1.0, 0.3333, 0.3477], ["Ga", 0.9977, 0.501, 0.0004], ["Ga", 0.1618, 0.8347, 0.9989], ["Ga", 0.9932, 0.9979, 0.0032], ["Ga", 0.1583, 0.3315, 0.004], ["Ga", 0.3202, 0.6619, 0.9989], ["Ga", 0.3298, 0.1716, 0.0013], ["Ga", 0.4934, 0.5101, 0.996], ["Ga", 0.6562, 0.8392, 0.9984], ["Ga", 0.4911, 0.0073, 0.0003], ["Ga", 0.667, 0.3389, 0.9995], ["Ga", 0.8256, 0.6642, 0.0003], ["Ga", 0.8244, 0.1688, 0.9986], ["N", 0.1617, 0.6696, 0.0136], ["N", 0.3232, 0.0017, 0.0143], ["N", 0.1613, 0.1654, 0.0156], ["N", 0.3278, 0.5012, 0.014], ["N", 0.4865, 0.8342, 0.0133], ["N", 0.4994, 0.3434, 0.0119], ["N", 0.6612, 0.6726, 0.0125], ["N", 0.8257, 0.0022, 0.013], ["N", 0.6606, 0.1702, 0.0144], ["N", 0.8325, 0.5031, 0.0145], ["N", 0.9942, 0.8299, 0.0141], ["N", 0.9904, 0.331, 0.015], ["Ga", 0.1666, 0.6672, 0.0561], ["Ga", 0.3319, 0.9995, 0.0564], ["Ga", 0.1665, 0.1663, 0.0574], ["Ga", 0.3342, 0.5011, 0.0562], ["Ga", 0.4976, 0.8331, 0.0557], ["Ga", 0.5009, 0.3359, 0.0553], ["Ga", 0.6655, 0.6673, 0.0554], ["Ga", 0.8313, 0.0004, 0.056], ["Ga", 0.6662, 0.1673, 0.0563], ["Ga", 0.8335, 0.5003, 0.0564], ["Ga", 0.9996, 0.8318, 0.0564], ["Ga", 0.9976, 0.3325, 0.0568], ["N", 0.0, 0.5, 0.0703], ["N", 0.1667, 0.8333, 0.0703], ["N", 0.0, 0.0, 0.0703], ["N", 0.1667, 0.3333, 0.0703], ["N", 0.3333, 0.6667, 0.0703], ["N", 0.3333, 0.1667, 0.0703], ["N", 0.5, 0.5, 0.0703], ["N", 0.6667, 0.8333, 0.0703], ["N", 0.5, 0.0, 0.0703], ["N", 0.6667, 0.3333, 0.0703], ["N", 0.8333, 0.6667, 0.0703], ["N", 0.8333, 0.1667, 0.0703], ["Ga", 0.0, 0.5, 0.1128], ["Ga", 0.1667, 0.8333, 0.1128], ["Ga", 0.0, 0.0, 0.1128], ["Ga", 0.1667, 0.3333, 0.1128], ["Ga", 0.3333, 0.6667, 0.1128], ["Ga", 0.3333, 0.1667, 0.1128], ["Ga", 0.5, 0.5, 0.1128], ["Ga", 0.6667, 0.8333, 0.1128], ["Ga", 0.5, 0.0, 0.1128], ["Ga", 0.6667, 0.3333, 0.1128], ["Ga", 0.8333, 0.6667, 0.1128], ["Ga", 0.8333, 0.1667, 0.1128], ["N", 0.1667, 0.6667, 0.1267], ["N", 0.3333, 1.0, 0.1267], ["N", 0.1667, 0.1667, 0.1267], ["N", 0.3333, 0.5, 0.1267], ["N", 0.5, 0.8333, 0.1267], ["N", 0.5, 0.3333, 0.1267], ["N", 0.6667, 0.6667, 0.1267], ["N", 0.8333, 1.0, 0.1267], ["N", 0.6667, 0.1667, 0.1267], ["N", 0.8333, 0.5, 0.1267], ["N", 0.0, 0.8333, 0.1267], ["N", 1.0, 0.3333, 0.1267], ["Ga", 0.1667, 0.6667, 0.1692], ["Ga", 0.3333, 1.0, 0.1692], ["Ga", 0.1667, 0.1667, 0.1692], ["Ga", 0.3333, 0.5, 0.1692], ["Ga", 0.5, 0.8333, 0.1692], ["Ga", 0.5, 0.3333, 0.1692], ["Ga", 0.6667, 0.6667, 0.1692], ["Ga", 0.8333, 1.0, 0.1692], ["Ga", 0.6667, 0.1667, 0.1692], ["Ga", 0.8333, 0.5, 0.1692], ["Ga", 0.0, 0.8333, 0.1692], ["Ga", 1.0, 0.3333, 0.1692], ["N", 0.0, 0.5, 0.1831], ["N", 0.1667, 0.8333, 0.1831], ["N", 0.0, 0.0, 0.1831], ["N", 0.1667, 0.3333, 0.1831], ["N", 0.3333, 0.6667, 0.1831], ["N", 0.3333, 0.1667, 0.1831], ["N", 0.5, 0.5, 0.1831], ["N", 0.6667, 0.8333, 0.1831], ["N", 0.5, 0.0, 0.1831], ["N", 0.6667, 0.3333, 0.1831], ["N", 0.8333, 0.6667, 0.1831], ["N", 0.8333, 0.1667, 0.1831], ["Ga", 0.0, 0.5, 0.2257], ["Ga", 0.1667, 0.8333, 0.2257], ["Ga", 0.0, 0.0, 0.2257], ["Ga", 0.1667, 0.3333, 0.2257], ["Ga", 0.3333, 0.6667, 0.2257], ["Ga", 0.3333, 0.1667, 0.2257], ["Ga", 0.5, 0.5, 0.2257], ["Ga", 0.6667, 0.8333, 0.2257], ["Ga", 0.5, 0.0, 0.2257], ["Ga", 0.6667, 0.3333, 0.2257], ["Ga", 0.8333, 0.6667, 0.2257], ["Ga", 0.8333, 0.1667, 0.2257], ["N", 0.1667, 0.6667, 0.2396], ["N", 0.3333, 1.0, 0.2396], ["N", 0.1667, 0.1667, 0.2396], ["N", 0.3333, 0.5, 0.2396], ["N", 0.5, 0.8333, 0.2396], ["N", 0.5, 0.3333, 0.2396], ["N", 0.6667, 0.6667, 0.2396], ["N", 0.8333, 1.0, 0.2396], ["N", 0.6667, 0.1667, 0.2396], ["N", 0.8333, 0.5, 0.2396], ["N", 0.0, 0.8333, 0.2396], ["N", 1.0, 0.3333, 0.2396], ["H", 0.3333, 1.0, 0.2617], ["H", 0.1667, 0.1667, 0.2617], ["H", 0.3333, 0.5, 0.2617], ["H", 0.5, 0.8333, 0.2617], ["H", 0.6667, 0.6667, 0.2617], ["H", 0.6667, 0.1667, 0.2617], ["H", 0.8333, 0.5, 0.2617], ["H", 0.0, 0.8333, 0.2617], ["H", 1.0, 0.3333, 0.2617], ["Ga", 0.5084, 0.2293, 0.818], ["Ga", 0.0713, 0.2209, 0.7258], ["Al", 0.1739, 0.2644, 0.8841], ["O", 0.0063, 0.2273, 0.8689], ["O", 0.5309, 0.0777, 0.8112], ["O", 0.434, 0.8011, 0.7378], ["O", 0.8327, 0.1543, 0.6497], ["O", 0.5111, 0.849, 0.8542], ["O", 0.7062, 0.8293, 0.7518], ["O", 0.2944, 0.6313, 0.9573], ["O", 0.6132, 0.8646, 0.9606], ["O", 0.8023, 0.3741, 0.756], ["O", 0.5636, 0.8612, 0.8014], ["Al", 0.6002, 0.5586, 0.8018], ["Al", 0.5112, 0.9749, 0.7236], ["Al", 0.7173, 0.5082, 0.9334], ["Ga", 0.2807, 0.8674, 0.9263], ["O", 0.3232, 0.5399, 0.7348], ["O", 0.1016, 0.8606, 0.6976], ["O", 0.1691, 0.0981, 0.8647], ["Ga", 0.979, 0.8251, 0.9451], ["O", 0.3306, 0.6456, 0.648], ["Ga", 0.0351, 0.6889, 0.7135], ["Ga", 0.6497, 0.0473, 0.788], ["Ga", 0.8289, 0.8004, 0.7752], ["O", 0.6019, 0.1729, 0.9151], ["O", 0.6869, 0.6156, 0.909], ["O", 0.3244, 0.2231, 0.6928], ["Ga", 0.4088, 0.8608, 0.8221], ["O", 0.9834, 0.6254, 0.8002], ["O", 0.2244, 0.2366, 0.7489], ["O", 0.5293, 0.3713, 0.9235], ["O", 0.0771, 0.1456, 0.8038], ["O", 0.852, 0.5822, 0.7039], ["Al", 0.8003, 0.7393, 0.8839], ["Ga", 0.7703, 0.9404, 0.7193], ["Ga", 0.9769, 0.8902, 0.6762], ["O", 0.5475, 0.5087, 0.6525], ["O", 0.7106, 0.813, 0.8659], ["O", 0.1471, 0.8279, 0.9574], ["O", 0.4459, 0.8654, 0.9217], ["Ga", 0.4776, 0.507, 0.9172], ["O", 0.0167, 0.4803, 0.9614], ["O", 0.4966, 0.5706, 0.9576], ["O", 0.7729, 0.2401, 0.8629], ["O", 0.3933, 0.0011, 0.7011], ["Ga", 0.183, 0.0942, 0.7768], ["O", 0.8503, 0.4917, 0.914], ["O", 0.8483, 0.723, 0.6509], ["O", 0.1574, 0.6327, 0.6982], ["O", 0.123, 0.6983, 0.7489], ["Al", 0.9453, 0.3355, 0.8548], ["Ga", 0.817, 0.4904, 0.7833], ["O", 0.6324, 0.088, 0.7489], ["O", 0.64, 0.4202, 0.8044], ["O", 0.0379, 0.3315, 0.7537], ["O", 0.2607, 0.3058, 0.6424], ["O", 0.1454, 0.785, 0.8959], ["O", 0.8304, 0.664, 0.9595], ["O", 0.0245, 0.4878, 0.6502], ["O", 0.2557, 0.0053, 0.7538], ["O", 0.847, 0.3082, 0.7018], ["Ga", 0.0863, 0.5813, 0.8246], ["O", 0.2461, 0.8536, 0.8107], ["O", 0.1007, 0.299, 0.6875], ["O", 0.8905, 0.6827, 0.8628], ["O", 0.5977, 0.3735, 0.7069], ["O", 0.3285, 0.1886, 0.8064], ["Ga", 0.9741, 0.6163, 0.8862], ["Ga", 0.6197, 0.0303, 0.9389], ["Ga", 0.6876, 0.544, 0.7264], ["Ga", 0.4865, 0.3258, 0.6709], ["O", 0.265, 0.3492, 0.8511], ["O", 0.319, 0.1864, 0.9614], ["Ga", 0.3152, 0.4166, 0.7623], ["Ga", 0.6693, 0.9884, 0.6618], ["Ga", 0.7582, 0.396, 0.6894], ["O", 0.0179, 0.8961, 0.7769], ["O", 0.879, 0.1169, 0.7282], ["O", 0.0301, 0.5184, 0.8633], ["Al", 0.2068, 0.1896, 0.8314], ["O", 0.7079, 0.3778, 0.9604], ["O", 0.7807, 0.6184, 0.7611], ["O", 0.9774, 0.3284, 0.9176], ["O", 0.5012, 0.2491, 0.8571], ["O", 0.6566, 0.8261, 0.6474], ["O", 0.8127, 0.8457, 0.6935], ["Ga", 0.9591, 0.3155, 0.6723], ["O", 0.5017, 0.5908, 0.8285], ["O", 0.2283, 0.4115, 0.7954], ["Al", 0.3682, 0.9842, 0.6629], ["Ga", 0.5203, 0.6815, 0.7405], ["O", 0.0555, 0.0338, 0.6493], ["Al", 0.8361, 0.2382, 0.7477], ["Al", 0.1882, 0.6478, 0.6609], ["O", 0.0724, 0.1379, 0.9125], ["Ga", 0.1507, 0.1597, 0.9479], ["O", 0.2733, 0.4058, 0.9111], ["Al", 0.5873, 0.8443, 0.8875], ["Ga", 0.129, 0.8101, 0.7802], ["Ga", 0.9045, 0.1456, 0.9032], ["Al", 0.1721, 0.195, 0.6721], ["O", 0.5917, 0.6238, 0.709], ["O", 0.2745, 0.648, 0.8274], ["O", 0.7297, 0.7386, 0.8084], ["O", 0.0042, 0.3814, 0.8186], ["O", 0.01, 0.99, 0.9633], ["Ga", 0.2518, 0.6552, 0.7328], ["O", 0.6274, 0.9533, 0.6997], ["O", 0.6645, 0.3395, 0.6537], ["Ga", 0.8532, 0.3565, 0.9411], ["O", 0.7889, 0.171, 0.9587], ["Ga", 0.6247, 0.2325, 0.878], ["Ga", 0.4544, 0.1833, 0.9352], ["Ga", 0.2417, 0.0488, 0.7156], ["Al", 0.6159, 0.7828, 0.8314], ["Ga", 0.1512, 0.4435, 0.9399], ["O", 0.8375, 0.1617, 0.7851], ["O", 0.4822, 0.0521, 0.9617], ["O", 0.722, 0.0019, 0.9069], ["Ga", 0.1349, 0.955, 0.8894], ["O", 0.4928, 0.6809, 0.9066], ["O", 0.2952, 0.0381, 0.9142], ["Ga", 0.6742, 0.6887, 0.67], ["O", 0.3844, 0.1387, 0.6475], ["O", 0.0807, 0.0704, 0.7049], ["O", 0.5081, 0.5372, 0.7681], ["O", 0.2194, 0.8225, 0.6487], ["O", 0.5166, 0.9902, 0.6468], ["Ga", 0.3121, 0.5056, 0.829], ["Al", 0.4687, 0.7221, 0.9425], ["O", 0.1426, 0.3065, 0.9646], ["O", 0.9534, 0.8602, 0.9071], ["Al", 0.0276, 0.277, 0.7917]]}, "definitions": "The barrier for holes is the channel's valence edge less the insulator's, and that for electrons is the insulator's conduction edge less the channel's. By our own rule, the glass's valence edge passes over one filled level for every 20 anions, which in oxides usually puts it 0.2 to 0.7 eV under the highest, and with nitrogen can put it further. Its conduction edge passes over up to as many empty levels that are spread over fewer than ten atoms.", "run_times": ["r²SCAN and HSE06 on the channel's crystal (4 atoms): 11 s on 16 vCPUs (Intel Xeon).", "melt, quench and vibrations of the glass with PET-MAD, 6 runs (125 atoms): 1,262 to 3,240 s each on 4 vCPUs (AMD EPYC, Intel Xeon).", "r²SCAN relaxation of the glass in the DFT code, 6 runs (125 atoms): 113 to 561 s each on 16 vCPUs (AMD EPYC, Intel Xeon).", "levels of the glass in the DFT code, once with HSE06 and twice with dielectric-dependent PBE0, 6 runs (125 atoms): 274 to 1,217 s each on 16 vCPUs (AMD EPYC, Intel Xeon).", "melt and quench of the insulator on the channel with PET-MAD, 10 runs (302 atoms): 738 to 2,242 s each on 16 vCPUs (AMD EPYC, Intel Xeon).", "r²SCAN relaxation of the stack in the DFT code, 10 runs (392 atoms): 345 to 750 s each on 16 vCPUs (AMD EPYC, Intel Xeon)."]}